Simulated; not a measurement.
{"material": "amorphous Si₀.₇Hf₀.₃O₂ on SiGe", "family": "amorphous insulators on silicon, germanium and other cubic channels", "design": {"channel": "SiGe", "host": "Si", "guest": "Hf", "share": 0.3, "nitrogen": 0}, "what": "one periodic stack of amorphous Si₀.₇Hf₀.₃O₂ and SiGe(001), with two interfaces", "formula": "Hf13Ge44O102Si74", "method": "A stack is periodic, with two abrupt interfaces on SiGe(001), and has no native oxide, interlayer, hydrogen or fixed charge. The insulator has just enough extra anions to take the electrons of the faces' cut bonds. The channel is an unstrained, ordered cell of eight atoms, and not a random alloy. The insulator was melted and quenched between the faces by the learned potential PET-MAD, with every mass set to 25 u, under restraints that keep the channel whole, its back bonds free of anions, the anions apart and the film unpolarised. Then r²SCAN relaxed it for up to about eight steps at one k-point, with the channel's inner planes held, and lined up the two sides by the potentials at their atoms. The insulator's edges are medians over 6 cells of the glass alone, which PET-MAD quenched and r²SCAN relaxed. They are from PBE0 with 1/ε∞ of exact exchange, in one snapshot of PET-MAD's zero-point and 300 K vibrations. The channel's edges are HSE06's at r²SCAN's lattice, with the valence edge raised as spin–orbit coupling raises r²SCAN's. The code is our DFT code, but for the channel's lattice and spin–orbit shift and the glass's ε∞, which are VASP's.", "check_against_measurements": {"summary": "This method failed its check, against internal photoemission from one group on 12 channels and photoemission from seven groups on silicon. Between channels, a change in the insulator's conduction edge over the channel's valence edge was 0.68 eV off (root mean square), where 0.5 was allowed and predicting no change gives 0.70. A change of insulator was 0.69 eV off for electrons, against 0.64, and 0.87 for holes, against 0.92. Without silica, both were about twice as far off as predicting no change. Against internal photoemission, the conduction edges of insulators other than silica lay 0.5 eV too low on silicon, on average, and 0.5 eV too high on germanium. Barriers for holes were 0.7 eV too high on average, and Al₂O₃'s and HfO₂'s on silicon 0.9 to 2.3 eV too high. Nine of the alloy channels weren't compared, SiGe among them. The channel's gap, which the barrier for electrons subtracts, is unchecked, as are the density, the permittivity and the bonds.", "properties": {}}, "caveats": ["The potential feels no long-range field, and it sets where the ions near the interface end up, and so the interface's dipole. Melting eight pairs again in r²SCAN moved their mean barriers by up to 0.7 eV, and the standard errors leave that out.", "A stack has a gap if r²SCAN gives it over 0.3 eV at its one k-point. The others are averaged in, and the mean is unsound if they are the majority.", "By our own rule, a cell is partly crystallised if its cations' strongest Bragg peak is over half a perfect crystal's. Glassy ones have 0.15 to 0.4 of it, and some lie between.", "The hybrid's gaps of these glasses can miss those of real films by about 2 eV either way. Silica's is 9.9 eV against a measured 8.9 (Afanas'ev and Stesmans, 2000)."], "this_stack": {"electron_barrier_ev": 1.743, "hole_barrier_ev": 5.823, "r2scan_gap_at_one_k_point_ev": 0.743}, "mean_of_all_stacks": {"electron_barrier_ev": 2.915, "hole_barrier_ev": 4.651, "percent_with_a_gap": 90.0}, "partly_crystallised": false, "strongest_bragg_peak_of_the_cations": 0.182, "mean_atom_of_the_channel_faces": {"bonds_to_insulator_anions": 2.125, "bonds_to_insulator_cations": 0.062, "bonds_along_the_face": 0.0, "share_with_under_four_bonds": 0.0}, "largest_force_left_ev_angstrom": 0.038, "quench_ps": 13.8, "structure_from_learned_potential": {"lattice_angstrom": [[11.106, 0.0, 0.0], [0.0, 11.106, 0.0], [0.0, 0.0, 34.184]], "sites_fractional": [["Si", 0.0316, 0.0316, 0.4102], ["Ge", 0.2508, 0.2286, 0.4047], ["Si", 0.0041, 0.499, 0.4223], ["Ge", 0.2913, 0.8029, 0.4088], ["Si", 0.5, 0.9955, 0.3987], ["Ge", 0.6995, 0.2042, 0.4096], ["Si", 0.5283, 0.5308, 0.4101], ["Ge", 0.7351, 0.7362, 0.4049], ["Si", 0.119, 0.3807, 0.3733], ["Ge", 0.38, 0.1221, 0.3599], ["Si", 0.1263, 0.8856, 0.368], ["Ge", 0.3843, 0.6341, 0.3694], ["Si", 0.6176, 0.3747, 0.3697], ["Ge", 0.8773, 0.1259, 0.3704], ["Si", 0.624, 0.8702, 0.3619], ["Ge", 0.8944, 0.6192, 0.3719], ["Si", 0.0025, 0.2548, 0.3285], ["Ge", 0.2448, 0.9999, 0.3232], ["Si", 0.0061, 0.7512, 0.328], ["Ge", 0.2464, 0.5031, 0.3297], ["Si", 0.5048, 0.2554, 0.3247], ["Ge", 0.7529, 0.0022, 0.3257], ["Si", 0.5015, 0.7475, 0.3236], ["Ge", 0.753, 0.4997, 0.329], ["Si", 0.1223, 0.125, 0.2843], ["Ge", 0.3778, 0.375, 0.2843], ["Si", 0.1223, 0.625, 0.2843], ["Ge", 0.3778, 0.875, 0.2843], ["Si", 0.6223, 0.125, 0.2843], ["Ge", 0.8778, 0.375, 0.2843], ["Si", 0.6223, 0.625, 0.2843], ["Ge", 0.8778, 0.875, 0.2843], ["Si", 0.0027, 0.0, 0.2437], ["Ge", 0.2472, 0.25, 0.2437], ["Si", 0.0027, 0.5, 0.2437], ["Ge", 0.2472, 0.75, 0.2437], ["Si", 0.5027, 0.0, 0.2437], ["Ge", 0.7472, 0.25, 0.2437], ["Si", 0.5027, 0.5, 0.2437], ["Ge", 0.7472, 0.75, 0.2437], ["Si", 0.1223, 0.375, 0.2031], ["Ge", 0.3778, 0.125, 0.2031], ["Si", 0.1223, 0.875, 0.2031], ["Ge", 0.3778, 0.625, 0.2031], ["Si", 0.6223, 0.375, 0.2031], ["Ge", 0.8778, 0.125, 0.2031], ["Si", 0.6223, 0.875, 0.2031], ["Ge", 0.8778, 0.625, 0.2031], ["Si", 0.0027, 0.25, 0.1624], ["Ge", 0.2472, 0.0, 0.1624], ["Si", 0.0027, 0.75, 0.1624], ["Ge", 0.2472, 0.5, 0.1624], ["Si", 0.5027, 0.25, 0.1624], ["Ge", 0.7472, 0.0, 0.1624], ["Si", 0.5027, 0.75, 0.1624], ["Ge", 0.7472, 0.5, 0.1624], ["Si", 0.1223, 0.125, 0.1218], ["Ge", 0.3778, 0.375, 0.1218], ["Si", 0.1223, 0.625, 0.1218], ["Ge", 0.3778, 0.875, 0.1218], ["Si", 0.6223, 0.125, 0.1218], ["Ge", 0.8778, 0.375, 0.1218], ["Si", 0.6223, 0.625, 0.1218], ["Ge", 0.8778, 0.875, 0.1218], ["Si", 0.0023, 0.0015, 0.0825], ["Ge", 0.2502, 0.2482, 0.084], ["Si", 0.0059, 0.4993, 0.0795], ["Ge", 0.2445, 0.7492, 0.0823], ["Si", 0.512, 0.9961, 0.0813], ["Ge", 0.7482, 0.2484, 0.0817], ["Si", 0.5007, 0.5071, 0.083], ["Ge", 0.7474, 0.7464, 0.0773], ["Si", 0.1349, 0.3705, 0.0416], ["Ge", 0.3913, 0.132, 0.0467], ["Si", 0.115, 0.8703, 0.0433], ["Ge", 0.3844, 0.6403, 0.0421], ["Si", 0.6048, 0.365, 0.0472], ["Ge", 0.8937, 0.1352, 0.0411], ["Si", 0.6254, 0.8823, 0.0346], ["Ge", 0.883, 0.6195, 0.0363], ["Si", 0.058, 0.2143, 0.0019], ["Ge", 0.2592, 0.9965, 0.0119], ["Si", 0.9774, 0.7815, 0.9982], ["Ge", 0.2779, 0.4902, 0.0052], ["Si", 0.462, 0.2634, 0.9962], ["Ge", 0.7808, 0.0057, 0.9966], ["Si", 0.4683, 0.7866, 0.9977], ["Ge", 0.7438, 0.4674, 0.0068], ["O", 0.2587, 0.0967, 0.9108], ["O", 0.0916, 0.6045, 0.8987], ["O", 0.8547, 0.7319, 0.6336], ["Si", 0.8777, 0.3747, 0.4707], ["O", 0.9261, 0.1926, 0.8891], ["Hf", 0.118, 0.3558, 0.505], ["O", 0.9418, 0.4117, 0.7715], ["Si", 0.3118, 0.9067, 0.5854], ["O", 0.0609, 0.6415, 0.6815], ["O", 0.8777, 0.3996, 0.423], ["Si", 0.2801, 0.2879, 0.7522], ["O", 0.7139, 0.2241, 0.538], ["Si", 0.2978, 0.8757, 0.741], ["O", 0.6522, 0.0714, 0.6013], ["O", 0.2216, 0.578, 0.8355], ["O", 0.0443, 0.8234, 0.5607], ["O", 0.1357, 0.0112, 0.8288], ["Hf", 0.0627, 0.6871, 0.7353], ["O", 0.4087, 0.4006, 0.9942], ["O", 0.3714, 0.192, 0.9662], ["O", 0.9846, 0.2121, 0.8136], ["O", 0.2167, 0.5492, 0.9614], ["O", 0.8839, 0.8856, 0.9828], ["O", 0.5032, 0.7224, 0.9546], ["Si", 0.0425, 0.9193, 0.8531], ["Si", 0.5947, 0.6083, 0.939], ["Hf", 0.8286, 0.023, 0.883], ["Hf", 0.7404, 0.7382, 0.7776], ["Si", 0.4501, 0.6314, 0.7407], ["Hf", 0.9726, 0.2469, 0.7479], ["O", 0.7172, 0.8942, 0.8967], ["O", 0.8829, 0.2202, 0.6204], ["Si", 0.9699, 0.3061, 0.6465], ["O", 0.9493, 0.281, 0.6934], ["O", 0.4916, 0.0138, 0.6542], ["O", 0.2367, 0.7826, 0.4572], ["O", 0.964, 0.9759, 0.4485], ["Si", 0.2567, 0.2629, 0.6348], ["Hf", 0.0915, 0.1573, 0.9169], ["O", 0.6453, 0.8505, 0.6263], ["O", 0.9968, 0.7548, 0.4715], ["O", 0.6884, 0.6601, 0.9067], ["O", 0.3225, 0.9073, 0.8592], ["O", 0.303, 0.1626, 0.6678], ["O", 0.4271, 0.5574, 0.7008], ["O", 0.5924, 0.225, 0.9773], ["O", 0.3249, 0.9365, 0.7827], ["O", 0.7279, 0.2304, 0.4601], ["O", 0.5892, 0.6335, 0.7573], ["O", 0.2706, 0.7682, 0.5765], ["Si", 0.3481, 0.0229, 0.6634], ["Si", 0.3922, 0.1467, 0.9212], ["O", 0.5145, 0.7797, 0.8785], ["Hf", 0.7485, 0.0202, 0.7181], ["Si", 0.1462, 0.7151, 0.5583], ["Hf", 0.8007, 0.1352, 0.578], ["O", 0.3689, 0.8911, 0.9834], ["O", 0.4044, 0.2154, 0.753], ["O", 0.4424, 0.2678, 0.8985], ["O", 0.2836, 0.2105, 0.5931], ["Hf", 0.5919, 0.4781, 0.7987], ["O", 0.6732, 0.3008, 0.9097], ["Si", 0.0949, 0.6356, 0.853], ["Si", 0.5604, 0.9662, 0.6145], ["O", 0.1597, 0.8317, 0.7404], ["Hf", 0.3954, 0.8664, 0.9093], ["O", 0.7743, 0.1058, 0.9493], ["O", 0.4617, 0.4793, 0.4482], ["O", 0.9051, 0.7132, 0.7593], ["O", 0.2397, 0.9909, 0.5567], ["O", 0.403, 0.5488, 0.7808], ["Si", 0.2593, 0.5216, 0.7939], ["Si", 0.9425, 0.9214, 0.5538], ["O", 0.5051, 0.338, 0.6964], ["O", 0.9581, 0.2691, 0.4885], ["O", 0.8472, 0.3787, 0.8426], ["O", 0.99, 0.482, 0.4738], ["O", 0.7609, 0.5427, 0.7992], ["O", 0.5588, 0.4181, 0.8505], ["Si", 0.2878, 0.9913, 0.8241], ["O", 0.2613, 0.3697, 0.7956], ["Si", 0.1286, 0.6924, 0.4691], ["Hf", 0.9828, 0.6088, 0.6318], ["O", 0.3574, 0.264, 0.442], ["O", 0.3878, 0.7587, 0.7396], ["Si", 0.1603, 0.6605, 0.9369], ["O", 0.663, 0.577, 0.979], ["Si", 0.7902, 0.861, 0.6311], ["O", 0.1868, 0.1921, 0.5039], ["O", 0.1229, 0.5945, 0.4335], ["O", 0.5254, 0.3159, 0.4972], ["Si", 0.4048, 0.3661, 0.4729], ["Si", 0.8899, 0.4774, 0.81], ["Hf", 0.1536, 0.1495, 0.556], ["O", 0.9759, 0.0649, 0.5573], ["O", 0.4586, 0.9207, 0.5843], ["O", 0.4755, 0.0283, 0.9185], ["O", 0.4058, 0.9118, 0.4234], ["O", 0.3214, 0.1322, 0.8262], ["O", 0.599, 0.3392, 0.7663], ["O", 0.1554, 0.6552, 0.5151], ["O", 0.7045, 0.7535, 0.8332], ["Si", 0.5357, 0.2518, 0.7334], ["Si", 0.388, 0.4201, 0.6875], ["O", 0.0905, 0.7818, 0.848], ["Si", 0.5486, 0.3678, 0.8952], ["O", 0.5267, 0.4891, 0.922], ["O", 0.2762, 0.9432, 0.6315], ["O", 0.7955, 0.346, 0.9747], ["O", 0.1562, 0.2122, 0.7577], ["Si", 0.7143, 0.2459, 0.9519], ["O", 0.0852, 0.3226, 0.5585], ["O", 0.1136, 0.2833, 0.6419], ["O", 0.7658, 0.1421, 0.844], ["O", 0.03, 0.265, 0.9588], ["O", 0.0954, 0.6162, 0.5888], ["O", 0.5919, 0.0851, 0.4217], ["O", 0.2929, 0.4133, 0.4981], ["O", 0.0245, 0.9829, 0.8973], ["O", 0.8723, 0.1043, 0.7474], ["O", 0.0535, 0.7242, 0.9627], ["O", 0.2801, 0.3882, 0.7191], ["Si", 0.8994, 0.8612, 0.4691], ["O", 0.6294, 0.6275, 0.4243], ["O", 0.9839, 0.572, 0.8297], ["O", 0.1428, 0.0957, 0.9873], ["O", 0.7001, 0.888, 0.7518], ["O", 0.1388, 0.1223, 0.4232], ["O", 0.3284, 0.967, 0.7068], ["O", 0.3298, 0.39, 0.646], ["Si", 0.6702, 0.2966, 0.4988], ["Hf", 0.1674, 0.22, 0.8257], ["O", 0.9054, 0.9311, 0.8391], ["O", 0.2576, 0.759, 0.9245], ["O", 0.6167, 0.1394, 0.7227], ["O", 0.1439, 0.2774, 0.8771], ["O", 0.7776, 0.8172, 0.4483], ["O", 0.8442, 0.9286, 0.5911], ["O", 0.932, 0.444, 0.6385], ["Si", 0.8765, 0.2367, 0.8461], ["O", 0.758, 0.4164, 0.4961], ["Si", 0.6588, 0.7747, 0.8776], ["O", 0.1709, 0.5719, 0.7617], ["O", 0.8131, 0.9453, 0.6696], ["O", 0.8666, 0.8993, 0.5144]]}, "structure_after_r2scan": {"lattice_angstrom": [[11.106, 0.0, 0.0], [0.0, 11.106, 0.0], [0.0, 0.0, 34.184]], "sites_fractional": [["Si", 0.0295, 0.0331, 0.4065], ["Ge", 0.2483, 0.2308, 0.4011], ["Si", 0.9987, 0.4992, 0.4171], ["Ge", 0.2904, 0.8043, 0.4065], ["Si", 0.4997, 0.9971, 0.3962], ["Ge", 0.6994, 0.2065, 0.4051], ["Si", 0.5263, 0.5315, 0.406], ["Ge", 0.7312, 0.738, 0.4003], ["Si", 0.1184, 0.3809, 0.3715], ["Ge", 0.3788, 0.1241, 0.3582], ["Si", 0.1259, 0.885, 0.3669], ["Ge", 0.3814, 0.6365, 0.3679], ["Si", 0.6162, 0.3748, 0.3676], ["Ge", 0.8758, 0.1283, 0.3683], ["Si", 0.6216, 0.8715, 0.3595], ["Ge", 0.8909, 0.623, 0.3696], ["Si", 0.0022, 0.255, 0.3271], ["Ge", 0.2445, 0.999, 0.3222], ["Si", 0.0059, 0.7519, 0.3266], ["Ge", 0.2465, 0.503, 0.3284], ["Si", 0.5043, 0.2555, 0.3232], ["Ge", 0.753, 0.0023, 0.3244], ["Si", 0.4998, 0.7474, 0.3223], ["Ge", 0.7519, 0.4996, 0.3276], ["Si", 0.1223, 0.125, 0.2843], ["Ge", 0.3778, 0.375, 0.2843], ["Si", 0.1223, 0.625, 0.2843], ["Ge", 0.3778, 0.875, 0.2843], ["Si", 0.6223, 0.125, 0.2843], ["Ge", 0.8778, 0.375, 0.2843], ["Si", 0.6223, 0.625, 0.2843], ["Ge", 0.8778, 0.875, 0.2843], ["Si", 0.0027, 0.0, 0.2437], ["Ge", 0.2472, 0.25, 0.2437], ["Si", 0.0027, 0.5, 0.2437], ["Ge", 0.2472, 0.75, 0.2437], ["Si", 0.5027, 0.0, 0.2437], ["Ge", 0.7472, 0.25, 0.2437], ["Si", 0.5027, 0.5, 0.2437], ["Ge", 0.7472, 0.75, 0.2437], ["Si", 0.1223, 0.375, 0.2031], ["Ge", 0.3778, 0.125, 0.2031], ["Si", 0.1223, 0.875, 0.2031], ["Ge", 0.3778, 0.625, 0.2031], ["Si", 0.6223, 0.375, 0.2031], ["Ge", 0.8778, 0.125, 0.2031], ["Si", 0.6223, 0.875, 0.2031], ["Ge", 0.8778, 0.625, 0.2031], ["Si", 0.0027, 0.25, 0.1624], ["Ge", 0.2472, 0.0, 0.1624], ["Si", 0.0027, 0.75, 0.1624], ["Ge", 0.2472, 0.5, 0.1624], ["Si", 0.5027, 0.25, 0.1624], ["Ge", 0.7472, 0.0, 0.1624], ["Si", 0.5027, 0.75, 0.1624], ["Ge", 0.7472, 0.5, 0.1624], ["Si", 0.1223, 0.125, 0.1218], ["Ge", 0.3778, 0.375, 0.1218], ["Si", 0.1223, 0.625, 0.1218], ["Ge", 0.3778, 0.875, 0.1218], ["Si", 0.6223, 0.125, 0.1218], ["Ge", 0.8778, 0.375, 0.1218], ["Si", 0.6223, 0.625, 0.1218], ["Ge", 0.8778, 0.875, 0.1218], ["Si", 0.0013, 0.0005, 0.0814], ["Ge", 0.2496, 0.2465, 0.0837], ["Si", 0.0045, 0.4981, 0.0793], ["Ge", 0.2444, 0.7477, 0.0813], ["Si", 0.5096, 0.9955, 0.0807], ["Ge", 0.7458, 0.2503, 0.0812], ["Si", 0.5018, 0.5049, 0.082], ["Ge", 0.7466, 0.7438, 0.0769], ["Si", 0.1297, 0.3644, 0.0408], ["Ge", 0.3832, 0.1242, 0.045], ["Si", 0.1077, 0.8624, 0.0416], ["Ge", 0.3782, 0.6311, 0.0395], ["Si", 0.5955, 0.3568, 0.0447], ["Ge", 0.8867, 0.1317, 0.0393], ["Si", 0.6167, 0.8735, 0.0332], ["Ge", 0.876, 0.611, 0.035], ["Si", 0.0483, 0.2121, 1.0], ["Ge", 0.2468, 0.9911, 0.0095], ["Si", 0.97, 0.7704, 0.9972], ["Ge", 0.2715, 0.4777, 0.0027], ["Si", 0.4528, 0.2504, 0.995], ["Ge", 0.7761, 0.9917, 0.9972], ["Si", 0.4598, 0.7777, 0.9948], ["Ge", 0.7355, 0.4578, 0.0048], ["O", 0.2404, 0.0965, 0.907], ["O", 0.0716, 0.5864, 0.8975], ["O", 0.8278, 0.7256, 0.6266], ["Si", 0.8705, 0.3691, 0.4643], ["O", 0.9097, 0.1784, 0.886], ["Hf", 0.1113, 0.3572, 0.4994], ["O", 0.918, 0.3984, 0.769], ["Si", 0.2856, 0.9048, 0.5824], ["O", 0.033, 0.636, 0.6772], ["O", 0.8698, 0.401, 0.4171], ["Si", 0.2518, 0.2734, 0.7499], ["O", 0.7081, 0.2233, 0.5338], ["Si", 0.2748, 0.8625, 0.7385], ["O", 0.6272, 0.0701, 0.5958], ["O", 0.1946, 0.5658, 0.8321], ["O", 0.0224, 0.8195, 0.5576], ["O", 0.1098, 0.9948, 0.828], ["Hf", 0.04, 0.6752, 0.7315], ["O", 0.3952, 0.3853, 0.9876], ["O", 0.3633, 0.1734, 0.9641], ["O", 0.9552, 0.1933, 0.8096], ["O", 0.2029, 0.5307, 0.9587], ["O", 0.8772, 0.8741, 0.9801], ["O", 0.4956, 0.7118, 0.9512], ["Si", 0.0186, 0.905, 0.8545], ["Si", 0.5847, 0.5953, 0.936], ["Hf", 0.8036, 0.0112, 0.885], ["Hf", 0.7172, 0.7217, 0.774], ["Si", 0.425, 0.6169, 0.7392], ["Hf", 0.9468, 0.2336, 0.7454], ["O", 0.6906, 0.8801, 0.8936], ["O", 0.8611, 0.2131, 0.6187], ["Si", 0.9495, 0.2998, 0.6441], ["O", 0.9326, 0.2795, 0.6911], ["O", 0.471, 0.0052, 0.65], ["O", 0.2352, 0.7789, 0.4548], ["O", 0.9589, 0.9816, 0.4448], ["Si", 0.2359, 0.2525, 0.6322], ["Hf", 0.0735, 0.1482, 0.9163], ["O", 0.6191, 0.845, 0.6167], ["O", 0.9919, 0.7599, 0.4648], ["O", 0.6696, 0.6445, 0.9006], ["O", 0.2967, 0.8925, 0.8588], ["O", 0.2797, 0.1503, 0.6648], ["O", 0.4019, 0.543, 0.6992], ["O", 0.5808, 0.2081, 0.9742], ["O", 0.2934, 0.9161, 0.7815], ["O", 0.7312, 0.2403, 0.4558], ["O", 0.5646, 0.6184, 0.7548], ["O", 0.25, 0.7655, 0.5726], ["Si", 0.3283, 0.0117, 0.6614], ["Si", 0.3769, 0.135, 0.9189], ["O", 0.4912, 0.7639, 0.8733], ["Hf", 0.7179, 0.0055, 0.7137], ["Si", 0.1254, 0.7122, 0.5549], ["Hf", 0.7817, 0.1306, 0.5753], ["O", 0.3603, 0.8784, 0.978], ["O", 0.377, 0.2025, 0.7507], ["O", 0.4285, 0.2556, 0.8959], ["O", 0.2659, 0.2045, 0.5901], ["Hf", 0.568, 0.4639, 0.7973], ["O", 0.6607, 0.288, 0.9077], ["Si", 0.0698, 0.6205, 0.8523], ["Si", 0.5356, 0.9645, 0.6087], ["O", 0.1368, 0.8202, 0.7337], ["Hf", 0.3794, 0.8482, 0.9082], ["O", 0.7653, 0.0939, 0.9462], ["O", 0.4566, 0.4828, 0.4442], ["O", 0.8816, 0.6981, 0.7548], ["O", 0.2066, 0.987, 0.555], ["O", 0.3769, 0.533, 0.7787], ["Si", 0.2317, 0.5071, 0.7912], ["Si", 0.9249, 0.9211, 0.5498], ["O", 0.4798, 0.3229, 0.6943], ["O", 0.9588, 0.2653, 0.4799], ["O", 0.822, 0.3604, 0.8393], ["O", 0.9831, 0.4793, 0.4681], ["O", 0.7377, 0.5274, 0.7959], ["O", 0.5435, 0.4023, 0.8486], ["Si", 0.2621, 0.9739, 0.8234], ["O", 0.2298, 0.3558, 0.7924], ["Si", 0.1217, 0.6934, 0.4649], ["Hf", 0.9574, 0.6033, 0.6272], ["O", 0.3568, 0.2651, 0.4384], ["O", 0.3639, 0.7446, 0.7366], ["Si", 0.1449, 0.6424, 0.9354], ["O", 0.6625, 0.566, 0.9737], ["Si", 0.7625, 0.8545, 0.6245], ["O", 0.1804, 0.1925, 0.5014], ["O", 0.117, 0.5957, 0.4294], ["O", 0.5235, 0.3198, 0.4926], ["Si", 0.4014, 0.3693, 0.4687], ["Si", 0.8659, 0.4618, 0.8082], ["Hf", 0.1342, 0.1529, 0.5523], ["O", 0.9559, 0.0653, 0.5541], ["O", 0.4307, 0.9268, 0.5786], ["O", 0.4542, 0.0137, 0.9124], ["O", 0.4052, 0.9125, 0.4205], ["O", 0.2947, 0.1153, 0.8221], ["O", 0.5736, 0.3265, 0.7641], ["O", 0.1377, 0.6549, 0.5115], ["O", 0.6821, 0.7447, 0.8287], ["Si", 0.5088, 0.2383, 0.7319], ["Si", 0.3634, 0.4064, 0.6858], ["O", 0.0632, 0.7666, 0.8472], ["Si", 0.5353, 0.3542, 0.8941], ["O", 0.5131, 0.4773, 0.9195], ["O", 0.2554, 0.933, 0.6293], ["O", 0.784, 0.3346, 0.9722], ["O", 0.1286, 0.1965, 0.7538], ["Si", 0.703, 0.2338, 0.9504], ["O", 0.0704, 0.3263, 0.5527], ["O", 0.0914, 0.271, 0.6373], ["O", 0.7413, 0.125, 0.8439], ["O", 0.0201, 0.263, 0.9565], ["O", 0.0736, 0.6135, 0.5854], ["O", 0.5941, 0.0875, 0.4182], ["O", 0.287, 0.4148, 0.4932], ["O", 0.0065, 0.9697, 0.8982], ["O", 0.8455, 0.0916, 0.7397], ["O", 0.0425, 0.7125, 0.9608], ["O", 0.2538, 0.3722, 0.7162], ["Si", 0.8937, 0.8656, 0.4641], ["O", 0.6303, 0.6256, 0.4196], ["O", 0.9592, 0.5562, 0.8282], ["O", 0.1296, 0.0913, 0.9839], ["O", 0.6775, 0.8675, 0.7455], ["O", 0.1383, 0.1223, 0.419], ["O", 0.3133, 0.955, 0.7049], ["O", 0.3072, 0.3796, 0.6437], ["Si", 0.6678, 0.301, 0.4952], ["Hf", 0.1385, 0.1994, 0.8232], ["O", 0.8822, 0.92, 0.8405], ["O", 0.2427, 0.7372, 0.9203], ["O", 0.5878, 0.1249, 0.7205], ["O", 0.1182, 0.265, 0.8727], ["O", 0.7726, 0.8237, 0.4427], ["O", 0.8212, 0.9265, 0.5856], ["O", 0.913, 0.437, 0.6338], ["Si", 0.8526, 0.2187, 0.8442], ["O", 0.7591, 0.4177, 0.4932], ["Si", 0.6354, 0.7611, 0.8736], ["O", 0.1495, 0.5598, 0.7573], ["O", 0.7793, 0.9373, 0.6635], ["O", 0.8565, 0.9008, 0.5091]]}, "definitions": "The barrier for holes is the channel's valence edge less the insulator's, and that for electrons is the insulator's conduction edge less the channel's. By our own rule, the glass's valence edge passes over one filled level for every 20 anions, which in oxides usually puts it 0.2 to 0.7 eV under the highest, and with nitrogen can put it further. Its conduction edge passes over up to as many empty levels that are spread over fewer than ten atoms.", "run_times": ["r²SCAN and HSE06 on the channel's crystal in our DFT code (8 atoms): 40 s on 16 vCPUs (AMD EPYC).", "melt, quench and vibrations of the glass with PET-MAD, 6 runs (111 atoms): 2,100 to 2,562 s each on 4 vCPUs (AMD EPYC).", "r²SCAN relaxation of the glass in our DFT code, 6 runs (111 atoms): 136 to 384 s each on 16 vCPUs (AMD EPYC, Intel Xeon).", "levels of the glass in our DFT code, once with HSE06 and twice with dielectric-dependent PBE0, 6 runs (111 atoms): 381 to 595 s each on 16 vCPUs (AMD EPYC, Intel Xeon).", "melt and quench of the insulator on the channel with PET-MAD, 10 runs (233 atoms): 739 to 1,615 s each on 16 vCPUs (AMD EPYC, Intel Xeon).", "r²SCAN relaxation of the stack in our DFT code, 10 runs (233 atoms): 182 to 507 s each on 16 vCPUs (AMD EPYC, Intel Xeon)."]}